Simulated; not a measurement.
{"material": "amorphous GeO₂", "defect": "Bi in place of Ge", "method": "These results are calculated by density functional theory, in the hybrid HSE06 unless a key names another functional. The film is modelled by 6 periodic cells, with no surface, which were chosen from 11 for a low energy and a wide gap. First the learned potential PET-MAD-S 1.6 quenched them from the melt at about 60 K/ps, with springs to keep hot anions from pairing. r²SCAN then aged each by keeping whichever of over 100 local disturbances lowered it, and r²SCAN+rVV10 relaxed it to zero stress. Plain r²SCAN then relaxed its atoms once more. Each site is a random Ge atom of a cell. The film only relaxes about the defect, and isn't melted or annealed with it, so an impurity that was there during growth may be bonded otherwise. Our plane-wave PAW DFT code relaxed each charge at fixed volume and spin, first in r²SCAN (500 eV) from distorted starts and from the neighbouring charges' structures, and then in HSE06 (450 eV) from the best of those, at the k-point (¼, ¼, ¼), with Γ too for the band edges. Spin–orbit coupling and zero-point motion are left out. Charged cells have Kumagai and Oba's correction, and vertical levels that of Gake et al., both in our own code, with the film's dielectric constants from perturbation theory in r²SCAN, at Γ in one to three of its cells.", "known_error": "In our tests, mostly on vacancies, H and main-group guests in oxides and nitrides, a site's thermodynamic level in HSE06 moved by 0.05 eV in VASP at the same structures (root mean square), by 0.2 in a cell four times as large, and by 0.2 with 60% more starts, which moved a mean of six sites by 0.1. Most hardly moved, and a few by 1 eV or more. Those starts moved HSE06's vertical levels by 0.4 eV, and formation energies in both HSE06 and r²SCAN by 0.2, apart from two sites in Si₃N₄. Where we compared them, HSE06's gaps of such cells lay from about 1.5 eV under measured ones (SiO₂ and AlN) to about 1 over (Nb₂O₅), so whether a level near an edge is in a real film's gap isn't settled.", "check_against_measurements": "In HSE06, eleven vertical levels in amorphous oxides were 0.9 eV from measured absorption, photoemission and detrapping energies (root mean square), which misses our bar of 0.6, though an absorption also has the attraction that these leave out. The error in a change was 1.2 eV, against 2.1 for predicting none. HSE06's thermodynamic levels in two silicate glasses failed against redox potentials in melts: under 80% of pairs were in order, and changes were worse than predicting none. A melt compensates each charge and these cells don't, and the errors follow the defect's charge, by about 1 eV for each unit.", "definitions": "A level is the Fermi level at which two relaxed charges are equal in energy, whatever barrier lies between them. A vertical level keeps the atoms of its first charge, and has no attraction between electron and hole. Each method's edges are its own highest filled and lowest empty levels of the same cell with nothing added. They can be tail states, and they and the film's own traps can lie on the miscoordinated atoms that a fast quench leaves. U is the level at which a charge gains an electron less that at which it loses one. It is given only at sites where every carrier is on or beside the defect, and the spin on the Bi changes in both steps with no bond between anions made or broken, so its mean needn't be the difference of the mean levels. A carrier counts as spread if under about half of it lies in a sphere of 15 atoms' volume. So small a cell can't hold a shallow, hydrogen-like state. A state with no unpaired electron is spin-restricted. Each method has its own state of each charge, which is the lowest that it found, except that one with a spread carrier has to be 0.7 eV lower to count, and one with a carrier trapped elsewhere 0.5 eV. Charges that weren't tried can be lower, as the film itself can trap further carriers. A bond is any contact within 0.45 Å of the covalent radii's sum that no third atom bridges at over 80°. Formation energies have the Fermi level at the method's own valence edge, and exchange atoms with rhombohedral Bi and Ge. They leave out what the glass itself gained, where undoing the defect shows a gain. If the Bi held all the change, its formal valence would be the charge plus 4. An atom's spin or share is that in its Voronoi cell.", "charges_tried": ["+1", "0", "−1", "−2"], "site": "3 of 6", "place_angstrom": [8.66, 0.97, 2.35], "bonds_of_the_Ge_that_was_there_in_r2scan": "O at 1.70, O at 1.72, O at 1.74, O at 1.75 Å", "the_host_cells_atoms_by_number_of_bonds_in_r2scan": {"Ge": {"4": 36}, "O": {"2": 72}}, "structure_before_relaxing_made_from_the_r2scan_host": {"lattice_angstrom": [[11.871, 0.337, -0.143], [0.337, 11.503, -0.163], [-0.143, -0.163, 11.832]], "positions_angstrom": {"Ge1": [6.49, 5.72, 2.57], "Ge2": [10.63, 5.95, 10.09], "Ge3": [8.64, 4.11, 6.23], "Ge4": [1.53, 6.76, 9.7], "Ge5": [4.38, 7.47, 6.93], "Ge6": [0.75, 2.35, 8.6], "Ge7": [7.07, 1.89, 9.2], "Ge8": [2.0, 2.02, 1.75], "Ge9": [11.28, 3.76, 1.53], "Ge10": [10.43, 9.79, 6.23], "Ge11": [10.94, 9.11, 3.03], "Ge12": [4.74, 0.14, 9.96], "Ge13": [5.95, 2.52, 6.36], "Ge14": [2.96, 2.74, 10.77], "Ge15": [10.2, 1.43, 7.1], "Ge16": [7.87, 9.61, 2.32], "Ge17": [10.35, 2.69, 4.35], "Ge18": [2.46, -0.08, 8.07], "Ge19": [8.98, 5.79, 0.71], "Ge20": [9.36, 3.16, 10.89], "Ge21": [9.09, 7.11, 7.65], "Ge22": [11.99, 11.28, 1.02], "Ge23": [6.32, 7.17, 9.45], "Ge24": [1.17, 9.81, 10.39], "Ge25": [5.7, 9.36, 11.66], "Ge26": [5.48, 4.32, 10.56], "Ge27": [6.53, 2.87, 1.51], "Ge28": [1.08, 4.96, 7.02], "Ge29": [4.41, 2.28, 3.77], "Ge30": [5.75, 7.99, 4.33], "Ge31": [1.73, 9.08, 6.42], "Ge32": [0.99, 6.77, 4.46], "Ge33": [3.48, 6.62, 2.73], "Ge34": [3.84, 4.47, 5.81], "Ge35": [3.2, 8.12, 0.17], "O36": [11.49, 7.48, 3.33], "O37": [11.06, 1.67, 5.58], "O38": [2.1, 1.61, 7.77], "O39": [6.76, 9.13, 3.55], "O40": [5.52, 8.43, 6.01], "O41": [2.46, 7.19, 1.43], "O42": [9.08, 2.77, 7.31], "O43": [4.82, 8.44, 0.72], "O44": [2.28, 10.72, 6.39], "O45": [10.09, 0.27, 1.73], "O46": [4.38, 3.99, 4.21], "O47": [9.88, 4.24, 5.01], "O48": [7.93, 7.46, 8.9], "O49": [0.08, 3.75, 7.76], "O50": [7.67, 6.58, 1.54], "O51": [3.05, 7.05, 10.5], "O52": [8.33, 4.36, -0.11], "O53": [6.54, 6.42, 4.16], "O54": [0.44, 5.8, 10.69], "O55": [4.79, 3.66, 7.03], "O56": [0.74, 8.33, 9.57], "O57": [7.11, 3.57, 5.57], "O58": [8.68, 1.9, 9.9], "O59": [10.59, 2.71, 0.29], "O60": [4.82, 10.84, 11.33], "O61": [4.43, 10.92, 8.32], "O62": [7.86, 1.84, 1.06], "O63": [2.23, 5.81, 3.68], "O64": [4.19, 7.98, 3.56], "O65": [1.06, 0.57, 1.58], "O66": [0.29, 6.03, 5.89], "O67": [5.19, 6.67, 8.23], "O68": [9.32, 8.48, 6.59], "O69": [6.66, 1.46, 7.54], "O70": [6.44, 0.49, 10.02], "O71": [2.78, 1.84, 3.31], "O72": [0.3, 9.51, 2.17], "O73": [10.33, 5.21, 1.71], "O74": [7.35, 9.62, 0.65], "O75": [1.84, 11.0, 9.33], "O76": [2.95, 8.32, 7.47], "O77": [11.46, 2.91, 3.05], "O78": [10.56, 6.72, 8.52], "O79": [6.13, 5.95, 10.69], "O80": [3.72, 4.3, 10.41], "O81": [9.85, 11.31, 6.92], "O82": [3.98, 1.7, 9.82], "O83": [1.92, 5.91, 8.23], "O84": [11.67, 10.81, 11.13], "O85": [1.7, 8.34, 4.85], "O86": [10.59, 10.02, 4.5], "O87": [3.21, 2.17, 0.51], "O88": [3.9, 6.21, 5.83], "O89": [6.46, 3.53, 9.34], "O90": [1.13, 3.53, 1.41], "O91": [9.57, 6.65, 11.31], "O92": [7.99, 11.25, 2.85], "O93": [11.98, 9.39, 6.93], "O94": [5.69, 3.48, 0.15], "O95": [11.3, 1.53, 8.46], "O96": [8.88, 1.99, 3.73], "O97": [5.07, 1.51, 5.2], "O98": [4.82, 5.72, 2.0], "O99": [5.89, 8.75, 10.04], "O100": [9.41, 8.8, 2.23], "O101": [2.19, 4.01, 6.08], "O102": [1.3, 2.78, 10.2], "O103": [5.44, 1.89, 2.43], "O104": [2.25, 9.48, 11.74], "O105": [10.28, 4.25, 9.87], "O106": [7.13, 4.12, 2.59], "O107": [8.41, 5.7, 6.88], "Bi108": [8.66, 0.97, 2.35]}}, "gap_in_hse06_ev": 5.15, "gap_in_r2scan_ev": 3.84, "levels": [{"charges": "+1/0", "above_valence_edge_in_hse06_ev": 2.25, "below_conduction_edge_in_hse06_ev": 2.9, "above_valence_edge_in_r2scan_ev": 1.24}, {"charges": "0/−1", "above_valence_edge_in_hse06_ev": 2.47, "below_conduction_edge_in_hse06_ev": 2.68, "above_valence_edge_in_r2scan_ev": 1.61}, {"charges": "−1/−2", "above_valence_edge_in_hse06_ev": 6.33, "below_conduction_edge_in_hse06_ev": -1.18, "above_valence_edge_in_r2scan_ev": 5.27, "notes_on_hse06": ["Here it lies above the conduction edge, so charge −2 is at best metastable.", "Here the spin changes on the atoms beside the Bi, and hardly on the Bi itself."]}], "vertical_levels": [{"from_charge": "+1", "to_charge": "0", "above_valence_edge_in_hse06_ev": 3.83, "below_conduction_edge_in_hse06_ev": 1.32}, {"from_charge": "0", "to_charge": "+1", "above_valence_edge_in_hse06_ev": 0.62, "below_conduction_edge_in_hse06_ev": 4.53}, {"from_charge": "0", "to_charge": "−1", "above_valence_edge_in_hse06_ev": 3.94, "below_conduction_edge_in_hse06_ev": 1.21}, {"from_charge": "−1", "to_charge": "0", "above_valence_edge_in_hse06_ev": 1.01, "below_conduction_edge_in_hse06_ev": 4.14}, {"from_charge": "−2", "to_charge": "−1", "above_valence_edge_in_hse06_ev": 2.94, "below_conduction_edge_in_hse06_ev": 2.21}], "u_by_charge_in_hse06_ev": {"0": 0.22}, "states_in_hse06": [{"charge": "+1", "unpaired_electrons": 0, "lowest_of_the_charges_tried_at_fermi_levels": "below 2.25 eV", "formation_energy_in_r2scan_ev": 2.64, "correction_included_in_hse06_ev": 0.42, "bonds_of_the_added_Bi": "O at 1.95, O at 1.95, O at 1.98, O at 2.00, O at 2.35 Å", "unpaired_electrons_tried_in_either_method": [0], "starts": {"HSE06": 1, "r²SCAN": 9}, "largest_force_ev_per_angstrom": 0.031, "relaxed_positions_of_atoms_that_moved_over_0.15_angstrom": {"Ge8": [1.92, 1.95, 1.91], "Ge9": [11.1, 3.67, 1.53], "Ge16": [7.88, 9.44, 2.28], "Ge17": [10.2, 2.66, 4.5], "Ge20": [9.35, 3.26, 10.76], "Ge22": [12.0, 11.15, 0.92], "O37": [11.2, 1.81, 5.63], "O39": [6.89, 8.94, 3.59], "O45": [9.95, -0.01, 1.34], "O46": [4.31, 3.85, 4.17], "O55": [4.72, 3.5, 6.97], "O59": [10.68, 2.82, 0.08], "O65": [0.89, 0.6, 1.58], "O71": [2.82, 1.57, 3.36], "O74": [7.37, 9.46, 0.62], "O77": [10.52, 2.49, 2.77], "O78": [10.54, 6.9, 8.56], "O82": [3.84, 1.63, 10.0], "O87": [3.03, 2.46, 0.68], "O90": [0.89, 3.38, 2.09], "O92": [7.8, 11.1, 2.82], "O96": [8.72, 1.66, 4.37], "O97": [5.25, 1.43, 5.13], "O105": [10.17, 4.41, 9.75], "O107": [8.5, 5.82, 6.84]}}, {"charge": "0", "unpaired_electrons": 1, "carriers": "on or beside the defect", "lowest_of_the_charges_tried_at_fermi_levels": "above 2.25 eV and below 2.47 eV", "formation_energy_in_r2scan_ev": 3.89, "bonds_of_the_added_Bi": "O at 2.04, O at 2.05, O at 2.07, O at 2.10, O at 2.58 Å", "atoms_with_most_spin": [{"atom": "O45", "spin": 0.28, "from_the_added_atom_angstrom": 2.1, "bonds": "Ge at 1.74, Bi at 2.07 Å"}, {"atom": "Bi108", "spin": 0.26}, {"atom": "O62", "spin": 0.21, "from_the_added_atom_angstrom": 2.1, "bonds": "Ge at 1.73, Bi at 2.10 Å"}, {"atom": "O92", "spin": 0.17, "from_the_added_atom_angstrom": 2.0, "bonds": "Ge at 1.73, Bi at 2.05 Å"}], "other_minima": [{"uncorrected_energy_over_this_in_hse06_ev": 0.08, "unpaired_electrons": 1}], "unpaired_electrons_tried_in_either_method": [1], "starts": {"HSE06": 2, "r²SCAN": 15}, "largest_force_ev_per_angstrom": 0.05, "relaxed_positions_of_atoms_that_moved_over_0.15_angstrom": {"Ge15": [10.15, 1.35, 6.95], "Ge17": [10.26, 2.69, 4.13], "Ge22": [12.4, 11.14, 1.14], "Ge27": [6.43, 3.01, 1.51], "O37": [10.79, 1.53, 5.33], "O39": [6.81, 9.25, 3.65], "O45": [10.88, 0.53, 2.23], "O55": [4.91, 3.75, 7.06], "O57": [7.16, 3.42, 5.52], "O59": [10.34, 2.67, 0.41], "O62": [7.49, 2.0, 0.59], "O65": [1.6, 0.31, 1.59], "O71": [2.78, 2.04, 3.29], "O72": [0.41, 9.28, 2.14], "O73": [10.43, 5.25, 1.53], "O74": [7.31, 9.75, 0.77], "O77": [11.59, 3.17, 3.13], "O80": [3.68, 4.25, 10.26], "O84": [11.76, 10.86, 11.27], "O89": [6.45, 3.46, 9.52], "O90": [1.06, 3.28, 1.15], "O92": [8.22, 11.31, 2.86], "O94": [5.49, 3.88, 0.36], "O95": [11.35, 1.41, 8.22], "O96": [8.95, 2.3, 3.08], "O98": [4.86, 5.86, 2.1], "O99": [6.04, 8.79, 10.09], "O102": [1.31, 2.64, 10.12], "Bi108": [8.93, 0.88, 1.63]}}, {"charge": "−1", "unpaired_electrons": 0, "carriers": "on or beside the defect", "lowest_of_the_charges_tried_at_fermi_levels": "above 2.47 eV", "formation_energy_in_r2scan_ev": 5.49, "correction_included_in_hse06_ev": 0.14, "bonds_of_the_added_Bi": "O at 2.08, O at 2.10, O at 2.13, O at 2.32 Å", "unpaired_electrons_tried_in_either_method": [0, 2], "starts": {"HSE06": 1, "r²SCAN": 31}, "largest_force_ev_per_angstrom": 0.021, "relaxed_positions_of_atoms_that_moved_over_0.15_angstrom": {"Ge2": [10.36, 6.04, 10.04], "Ge3": [8.89, 3.89, 5.82], "Ge4": [1.27, 6.87, 9.81], "Ge5": [4.32, 7.83, 7.06], "Ge6": [0.75, 2.24, 8.44], "Ge7": [7.02, 1.74, 9.24], "Ge9": [11.29, 3.75, 1.34], "Ge10": [10.24, 9.64, 6.21], "Ge12": [4.74, -0.11, 9.75], "Ge13": [6.04, 2.67, 6.4], "Ge14": [2.85, 2.48, 10.74], "Ge15": [10.21, 1.26, 6.72], "Ge16": [7.92, 9.78, 2.49], "Ge17": [10.32, 2.13, 3.62], "Ge18": [2.35, -0.16, 8.01], "Ge20": [9.22, 3.23, 10.78], "Ge21": [8.97, 6.87, 7.35], "Ge22": [12.36, 11.29, 1.43], "Ge23": [6.35, 7.02, 9.38], "Ge24": [1.19, 9.93, 10.58], "Ge25": [5.96, 9.09, 11.56], "Ge26": [5.27, 4.19, 10.65], "Ge27": [6.37, 2.96, 1.54], "Ge29": [4.37, 2.57, 3.91], "Ge30": [5.84, 8.15, 4.47], "Ge31": [1.47, 9.08, 6.39], "Ge33": [3.53, 6.83, 2.88], "Ge34": [4.03, 4.71, 6.04], "O36": [11.43, 7.35, 3.28], "O37": [10.76, 1.19, 5.07], "O39": [6.92, 9.31, 3.81], "O40": [5.55, 8.64, 6.13], "O41": [2.55, 7.4, 1.58], "O42": [9.25, 2.68, 7.05], "O43": [4.98, 8.16, 0.47], "O44": [1.89, 10.76, 6.4], "O45": [10.71, 0.48, 2.48], "O46": [4.51, 4.25, 4.42], "O47": [9.94, 3.68, 4.49], "O48": [7.45, 6.55, 8.14], "O51": [2.79, 6.91, 10.64], "O53": [6.6, 6.58, 4.25], "O54": [0.14, 5.85, 10.68], "O55": [5.11, 3.96, 7.17], "O56": [0.59, 8.48, 9.81], "O57": [7.22, 3.54, 5.46], "O59": [10.54, 2.75, 0.08], "O60": [4.87, 10.27, 10.88], "O61": [4.35, 10.82, 8.09], "O62": [7.16, 1.86, 0.5], "O63": [2.32, 5.92, 3.78], "O64": [4.27, 8.19, 3.7], "O65": [1.57, 0.41, 1.94], "O66": [0.29, 5.88, 5.82], "O67": [4.85, 7.52, 8.66], "O68": [9.03, 8.43, 6.55], "O70": [6.45, 0.18, 9.76], "O71": [2.71, 2.38, 3.41], "O72": [0.38, 9.31, 2.2], "O73": [10.41, 5.25, 1.47], "O74": [7.18, 9.87, 0.9], "O76": [2.77, 8.52, 7.42], "O77": [11.7, 2.9, 2.81], "O78": [10.24, 6.92, 8.54], "O79": [5.91, 5.79, 10.51], "O80": [3.56, 4.02, 10.27], "O81": [9.77, 11.2, 6.85], "O82": [3.98, 1.42, 9.91], "O83": [1.61, 6.17, 8.26], "O84": [11.89, 11.04, 11.5], "O85": [1.54, 8.33, 4.84], "O86": [10.52, 9.8, 4.51], "O88": [4.04, 6.43, 6.07], "O89": [6.34, 3.27, 9.63], "O90": [1.13, 3.47, 1.08], "O91": [9.27, 6.68, 11.25], "O92": [8.28, 11.43, 2.76], "O93": [11.77, 9.16, 6.94], "O94": [5.38, 3.95, 0.49], "O95": [11.41, 1.36, 8.0], "O96": [9.0, 2.31, 2.47], "O97": [4.93, 1.76, 5.37], "O98": [4.83, 5.9, 2.2], "O99": [6.93, 8.37, 10.3], "O101": [2.44, 4.15, 6.41], "O102": [1.21, 2.49, 10.11], "O103": [5.34, 2.03, 2.6], "O104": [2.4, 9.49, 11.77], "O105": [10.0, 4.36, 9.71], "O107": [9.15, 5.56, 6.27], "Bi108": [8.81, 0.7, 1.17]}}, {"charge": "−2", "unpaired_electrons": 1, "carriers": "on or beside the defect", "formation_energy_in_r2scan_ev": 10.76, "correction_included_in_hse06_ev": 0.6, "bonds_of_the_added_Bi": "O at 2.03, O at 2.07, O at 2.09, O at 2.49, Ge at 3.12 Å", "atoms_with_most_spin": [{"atom": "Ge22", "spin": 0.47, "from_the_added_atom_angstrom": 3.1, "bonds": "O at 1.77, O at 1.78, O at 1.78, Bi at 3.12 Å"}, {"atom": "O72", "spin": 0.12, "from_the_added_atom_angstrom": 3.7, "bonds": "Ge at 1.75, Ge at 1.78 Å"}, {"atom": "O65", "spin": 0.1, "from_the_added_atom_angstrom": 4.7, "bonds": "Ge at 1.74, Ge at 1.77 Å"}], "other_minima": [{"uncorrected_energy_over_this_in_hse06_ev": -0.19, "unpaired_electrons": 1, "carriers": "some spread over the cell"}], "unpaired_electrons_tried_in_either_method": [1], "starts": {"HSE06": 2, "r²SCAN": 31}, "largest_force_ev_per_angstrom": 0.021, "relaxed_positions_of_atoms_that_moved_over_0.15_angstrom": {"Ge1": [6.45, 5.8, 2.71], "Ge2": [10.29, 6.05, 10.04], "Ge3": [8.77, 4.21, 5.98], "Ge4": [1.32, 6.66, 9.81], "Ge5": [4.25, 7.63, 7.11], "Ge6": [0.83, 2.26, 8.28], "Ge7": [7.07, 1.68, 9.21], "Ge8": [2.1, 1.89, 1.81], "Ge9": [11.27, 3.59, 1.36], "Ge10": [10.21, 9.8, 6.27], "Ge11": [10.7, 9.04, 3.06], "Ge12": [4.81, -0.21, 9.92], "Ge13": [6.02, 2.69, 6.45], "Ge14": [2.91, 2.44, 10.66], "Ge15": [10.03, 1.43, 6.67], "Ge16": [7.71, 9.64, 2.57], "Ge17": [9.63, 2.51, 3.65], "Ge19": [8.95, 5.66, 0.8], "Ge20": [9.28, 3.19, 10.71], "Ge21": [8.8, 7.1, 7.51], "Ge22": [11.99, 11.41, 1.08], "Ge23": [6.2, 7.04, 9.5], "Ge25": [6.37, 9.16, 11.64], "Ge26": [5.44, 4.11, 10.81], "Ge27": [6.75, 2.84, 1.68], "Ge29": [4.52, 2.41, 3.83], "Ge30": [5.91, 8.23, 4.63], "Ge31": [1.52, 9.18, 6.34], "Ge32": [0.97, 6.9, 4.35], "Ge33": [3.63, 7.19, 2.82], "Ge34": [3.93, 4.59, 5.89], "Ge35": [3.51, 8.16, -0.1], "O37": [10.02, 1.34, 4.91], "O38": [2.32, 1.57, 7.66], "O39": [7.06, 9.45, 4.21], "O40": [5.56, 8.49, 6.33], "O41": [2.9, 8.08, 1.53], "O42": [9.28, 2.95, 7.09], "O43": [5.18, 8.0, -0.37], "O45": [7.76, -1.38, 0.15], "O46": [4.43, 4.12, 4.29], "O47": [9.59, 4.05, 4.45], "O48": [7.25, 6.64, 8.1], "O50": [7.68, 6.45, 1.62], "O51": [2.65, 6.63, 10.9], "O52": [8.37, 4.18, 0.01], "O53": [6.6, 6.66, 4.24], "O54": [0.1, 5.66, 10.57], "O55": [4.84, 3.78, 7.15], "O57": [7.09, 3.85, 5.71], "O59": [10.74, 2.78, -0.12], "O60": [5.2, 10.47, 11.24], "O61": [4.35, 10.63, 8.31], "O62": [7.09, 1.71, 0.34], "O63": [2.34, 6.2, 3.54], "O64": [4.32, 8.35, 3.91], "O65": [1.33, 0.33, 1.77], "O66": [0.4, 6.1, 5.81], "O67": [4.64, 7.19, 8.72], "O68": [8.99, 8.63, 6.7], "O69": [6.89, 1.62, 7.47], "O70": [6.5, 0.1, 9.6], "O71": [2.89, 1.96, 3.36], "O72": [-0.07, 9.6, 2.19], "O73": [10.42, 5.09, 1.62], "O74": [6.4, 9.06, 1.6], "O75": [1.62, 10.97, 9.07], "O76": [2.69, 8.36, 7.34], "O77": [11.11, 2.5, 2.72], "O78": [10.08, 7.11, 8.7], "O79": [6.21, 5.63, 10.49], "O80": [3.72, 3.97, 10.43], "O81": [9.7, 11.35, 6.91], "O82": [3.94, 1.3, 9.85], "O84": [11.89, 10.76, 11.2], "O85": [1.48, 8.53, 4.74], "O86": [10.44, 9.9, 4.55], "O87": [3.16, 1.98, 0.44], "O88": [3.97, 6.31, 6.0], "O89": [6.31, 3.15, 9.64], "O90": [1.13, 3.34, 1.49], "O91": [9.37, 6.6, 11.41], "O92": [8.3, 11.25, 2.53], "O93": [11.8, 9.43, 6.92], "O94": [5.7, 3.92, 0.65], "O95": [11.48, 1.45, 7.65], "O96": [8.47, 2.26, 2.4], "O97": [5.13, 1.69, 5.31], "O98": [4.82, 6.13, 2.14], "O99": [7.0, 8.43, 10.1], "O100": [9.16, 8.62, 2.4], "O102": [1.29, 2.53, 9.97], "O103": [5.53, 1.9, 2.56], "O104": [2.71, 9.5, 11.14], "O105": [9.81, 4.42, 9.59], "O106": [6.95, 4.18, 2.89], "O107": [9.21, 5.81, 6.4], "Bi108": [8.59, 0.36, 0.79]}}]}